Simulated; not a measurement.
{"property": "binding of a point defect to a dislocation", "host": "Si", "host_structure": "diamond-cubic", "dislocation": "90° Shockley partial", "burgers_vector": "1/6⟨112⟩, 2.22 Å long", "line": "⟨110⟩", "glide_plane": "{111}", "form": "glide set, with the double-period reconstruction", "defect": "interstitial Au", "series": ["Interstitials at the 90° Shockley partial (double period) in Si, by defect", "Interstitial Au at the dislocations of Si, by dislocation", "Interstitial Au at the 90° Shockley partial (double period) in diamond-cubic elements, by host"], "definition": "The defect's energy in the perfect crystal less that at its best place found at the core, each over the same cell without it, so that a positive value means attraction. The defect is defined by the atoms added and removed, and may take any shape. The main value has the Fermi level at the middle of each method's own gap, and on each side the charge that HSE06 makes stable there, among those found. The cores' own bands keep their filling.", "cell": "A periodic cell of 576 atoms, 15.4 Å long along the line, has two straight dislocations of opposite sign, joined by a ribbon of intrinsic stacking fault. Each lies 19 Å from the nearest other, and the cell was strained to cancel its mean stress, except along the line. One dislocation takes the defect.", "method": "Plane-wave PAW DFT in our DFT code, at 0 K, with no vibrations or spin–orbit coupling. Every run has a cutoff of 330 eV (the middle of its fade, and below the program's default for many elements) and Gaussian smearing of 0.01 eV. r²SCAN relaxed the structures, at its own lattice. The values in HSE06 and a dielectric-dependent r²SCAN hybrid (8.5% exact exchange, which is 1/ε∞ in r²SCAN) are single points on those. Each supercell's energy follows our DFT code's search for lower electronic states, magnetic ones included. The reference is a perfect supercell of 576 atoms with the same length along the line. Forces are under 0.02 eV/Å, at the k-point (¼, ¼, ¼). Charged cells have Kumagai and Oba's correction, with r²SCAN's static permittivity (a mean of 11.7), and the two cells are aligned by the potential at the atoms farthest from the cores. A charge counts only where our own test finds its carriers bound to the defect, and not spread through the cell or along a core. A carrier that only a hybrid's own relaxation would trap is missed.", "search": "At the core the learned potential PET-MAD made 96 relaxations, from unlike hollows and other places and from random leaps. At each charge of the main search another learned potential relaxed 76 starts. In 120 more in all, the interstitial had changed places with a near atom. DFT relaxed 17 structures: the lowest of those, and at other charges its own lowest. The perfect crystal was searched likewise, with 14 in DFT.", "known_errors": "This kind of calculation missed its small check against measurements. In Si, r²SCAN binds neutral O 44% and neutral B 90% more strongly than measured, and neutral Au 53% more weakly, though measurements average over sites. A weaker check of sites, mostly against images of nitride alloys, passed with 9 of 10: in eight cases in GaN, AlN and diamond (four from one experiment) r²SCAN puts the solute on the observed side of the core, as its size alone would, and in GaN it picks the dislocation that gathers more Al, but not the one that gathers more Mg. Binding energies in other hosts, and the charge levels, are unchecked. In 15 repeats, a cell with 1.8 times the atoms changed r²SCAN's binding by 0.025 eV (3%) on average, and by up to 0.08 eV (20%) for a charged dopant in GaAs. In 5, a longer line changed it by 0.016 eV (1%) on average. In 29 random cases, two searches from different seeds, one twice as wide and neither with exchanges of atoms, gave main values within 0.05 eV in 25. For a vacancy and an interstitial in SiC they differed by 0.6 and 0.7 eV (19 and 66%). In 6 cases the energy at some charge differed by over 0.1 eV, so the other charges and the levels are less sure. On 67 bindings in 14 semiconductors, r²SCAN in VASP differed by 0.024 eV (2%) on average, and at most by 0.18 eV (43%), for Cu in InP. That leaves out five in which VASP ended in another spin state, and those in which it gave no value. In 58 tests of r²SCAN, PBEsol and RPBE on small cells, these settings gave forces within 0.5% of those at 600 eV with the default cores.", "charge": {"at_the_core": 1, "in_the_perfect_crystal": 1}, "binding_energy_eV": {"r²SCAN": 1.45, "HSE06": 1.45, "dielectric-dependent r²SCAN hybrid": 1.44}, "agreement": "All find attraction. They span 0.01 eV, or 1% of their mean size.", "by_charge": {"+1": {"r²SCAN at the core": "6 Si at 2.42–2.93 Å, 0.0 μB", "r²SCAN in the perfect crystal": "6 Si at 2.45 Å, 0.0 μB", "binding_eV": {"r²SCAN": 1.45, "HSE06": 1.45}}, "0": {"r²SCAN at the core": "6 Si at 2.47–2.83 Å, 1.0 μB", "r²SCAN in the perfect crystal": "10 Si at 2.49–2.81 Å, 1.0 μB", "binding_eV": {"r²SCAN": 1.53, "HSE06": 1.52}}, "−1": {"r²SCAN at the core": "5 Si at 2.37–2.73 Å, 0.0 μB", "r²SCAN in the perfect crystal": "5 Si at 2.29–2.59 Å, 0.0 μB", "binding_eV": {"r²SCAN": 1.69, "HSE06": 1.7}}, "−3": {"r²SCAN at the core": "not calculated", "r²SCAN in the perfect crystal": "leaves electrons in a band"}}, "charge_levels": {"about": "Transitions between the charges that count, in eV above the perfect crystal's valence edge, so with no shallow, hydrogen-like ones. HSE06 has only the charges that r²SCAN makes stable, or nearly so, in or near its gap, at the core or in the crystal. The core's are given only within the window in which the clean core stays neutral, as judged by the clean array's bands and by opening a bond to trap two carriers.", "r²SCAN": {"crystal's_gap": 0.77, "in_the_perfect_crystal": {"+1/0": 0.68, "0/−1": 0.7}, "window": [0.07, 0.59], "at_the_core": "none found", "binding_eV_with_the_Fermi_level_at_the_window's_ends": [1.45, 1.49]}, "HSE06": {"crystal's_gap": 1.15, "in_the_perfect_crystal": {"+1/−1": 0.95}, "window": [0.09, 0.97], "at_the_core": {"+1/−1": 0.83}, "binding_eV_with_the_Fermi_level_at_the_window's_ends": [1.45, 1.7]}}, "by_place": {"about": "r²SCAN's binding at each unlike place that it relaxed, with the charge +1 there and in the perfect crystal.", "columns": ["x from the core's middle (Å)", "y", "the clean site's volume (% over the crystal's)", "nearest atoms", "binding (eV)"], "rows": [[1.6, 0.1, 1.7, "6 Si at 2.42–2.93 Å", 1.45], [-1.5, 0.1, 1.7, "6 Si at 2.40–2.96 Å", 1.34], [1.6, 1.6, 4.4, "7 Si at 2.38–2.93 Å", 1.34], [-1.8, 1.2, 4.5, "6 Si at 2.40–2.77 Å", 1.19]]}, "structures_in_r²SCAN": {"about": "Of the main states. Atoms are given in Å from the guest, with z along the line, and at the core y normal to {111}. The crystal's nearest neighbours are 2.36 Å apart. An interstitial's clean site is the six nearest atoms of the clean cell. A Löwdin charge depends on its basis, and suits only a comparison of the two places.", "clean_core": {"period_ang": 7.7, "in_7.70_ang_of_line": {"rings_of_3_4_5_or_7_atoms": {"5": 4, "7": 8}, "atoms_without_their_four_usual_neighbours": {}}, "shortest_and_longest_bonds_ang": {"Si–Si": [2.31, 2.46]}, "least_and_greatest_bond_angle_deg": [94, 134]}, "at_the_core": {"ang_from_the_core's_middle": 1.6, "side": "level with its middle", "clean_site's_Voronoi_volume_percent_over_the_crystal's": 1.7, "electron's_potential_energy_at_the_clean_site_over_the_far_atoms'_eV": -0.09, "nearest_atoms": "6 Si at 2.42–2.93 Å", "host_atoms_that_moved_over_0.3_bonds": 0, "Lowdin_charge_e": 0.66, "moment_added_to_the_cell_muB": 0.0, "charge_correction_eV": 0.06, "atoms": ["Au 0.00 0.00 0.00", "Si 1.16 -0.65 -2.02", "Si 2.35 0.50 0.41", "Si -2.18 -0.64 1.13", "Si -2.21 0.39 -1.27", "Si 1.41 -0.37 2.38", "Si -0.84 0.41 2.77", "Si -1.02 -0.61 -3.03", "Si -1.61 -2.87 0.56", "Si 1.97 2.83 0.39", "Si -1.66 2.71 -1.47", "Si 1.67 -2.88 -1.57", "Si 0.69 3.45 -1.53", "Si -1.43 2.72 2.42", "Si -0.51 -3.65 -1.40", "Si 1.66 -2.73 2.32"]}, "in_the_perfect_crystal": {"nearest_atoms": "6 Si at 2.45 Å", "host_atoms_that_moved_over_0.3_bonds": 0, "Lowdin_charge_e": 0.77, "moment_added_to_the_cell_muB": 0.0, "charge_correction_eV": 0.06, "atoms": ["Au 0.00 0.00 0.00", "Si -1.81 -1.28 1.04", "Si 1.81 1.28 -1.04", "Si -0.60 -2.13 -1.04", "Si 0.60 2.13 1.04", "Si 1.81 -1.28 -1.05", "Si -1.81 1.28 1.05", "Si 1.65 -1.17 2.85", "Si -1.65 1.17 -2.85", "Si 1.69 1.21 2.91", "Si -0.57 -1.99 2.92", "Si -1.69 -1.21 -2.92", "Si 0.57 1.99 -2.92", "Si 2.82 -1.99 0.96", "Si -2.82 1.99 -0.96"]}}, "run_times": ["r²SCAN relaxation of the host alone in the dipole's cell, with a search for lower electronic states, in our DFT code (576 atoms): 339 s on 32 vCPUs (AMD EPYC).", "a search of a defect's sites and shapes, with the learned potential PET-MAD, 2 runs (576 atoms): 388 to 575 s each on 16 vCPUs (AMD EPYC).", "r²SCAN relaxation of the defect in the dipole's cell, with a search for lower electronic states, in our DFT code, 17 runs (577 atoms): 32 to 57 s each on one H100.", "relaxations with a learned potential, and not DFT, 16 runs (577 atoms): 4 to 30 s each on one shared H100.", "r²SCAN relaxation of the host after the guest has left, in the dipole's cell, with a search for lower electronic states, in our DFT code, 2 runs (576 atoms): 31 to 35 s each on one H100.", "HSE06 single point of the defect in the dipole's cell, with a search for lower electronic states, in our DFT code, 3 runs (577 atoms): 52 to 59 s each on one H100.", "HSE06 single point of the host alone in the dipole's cell, with a search for lower electronic states, in our DFT code (576 atoms): 44 s on one H200.", "r²SCAN relaxation of carriers that the clean core traps, in the dipole's cell, with a search for lower electronic states, in our DFT code, 2 runs (576 atoms): 328 to 339 s each on 32 vCPUs (AMD EPYC).", "dielectric-dependent r²SCAN hybrid single point of the defect in the dipole's cell, with a search for lower electronic states, in our DFT code (577 atoms): 69 s on one H100.", "dielectric-dependent r²SCAN hybrid single point of the host alone in the dipole's cell, with a search for lower electronic states, in our DFT code (576 atoms): 54 s on one H200.", "r²SCAN relaxation of the host alone in the perfect supercell, with a search for lower electronic states, in our DFT code (576 atoms): 321 s on 32 vCPUs (AMD EPYC).", "r²SCAN relaxation of the defect in the perfect supercell, with a search for lower electronic states, in our DFT code, 14 runs (577 atoms): 32 to 75 s each on one H100.", "HSE06 single point of the defect in the perfect supercell, with a search for lower electronic states, in our DFT code, 3 runs (577 atoms): 52 to 58 s each on one H100.", "HSE06 single point of the host alone in the perfect supercell, with a search for lower electronic states, in our DFT code (576 atoms): 47 s on one H100.", "dielectric-dependent r²SCAN hybrid single point of the defect in the perfect supercell, with a search for lower electronic states, in our DFT code (577 atoms): 65 s on one H100.", "dielectric-dependent r²SCAN hybrid single point of the host alone in the perfect supercell, with a search for lower electronic states, in our DFT code (576 atoms): 56 s on one H200."]}